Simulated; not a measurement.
{"title": "HF breaking the Si–Si back bond of (*Si)₃Si(OCH₃), on Si(111), with one H on each top Si atom", "sort": "cleavage of a back bond", "process": "chemical etching, by neutral molecules or atoms in a vacuum, with no ions, light or solvent", "equation": "(*Si)₃Si(OCH₃) + HF(g) → (*Si)₂SiF(OCH₃) + *SiH", "notation": "A star marks an atom that is bound to the rest of the solid, a dot a dangling bond, and (g) one molecule or atom in the gas.", "surface": "Si(111), with one H on each top Si atom. On the reacting Si atom, OCH₃ took the place of H.", "molecules": ["HF, hydrogen fluoride"], "series": [{"series": "A molecule breaks one of a surface atom's bonds (the proton's relay: none; the surface: Si(111), with one H on each top Si atom; the site: 1; the bond: to *Si (a back bond); the atom's end groups: (OCH₃); the atom's bonds to the solid: 3)", "what_changes": "the etchant", "here": "HF"}, {"series": "A molecule breaks one of a surface atom's bonds (the etchant: HF; the proton's relay: none; the surface: Si(111), with one H on each top Si atom; the site: 1; the bond: to *Si (a back bond); the atom's bonds to the solid: 3)", "what_changes": "the atom's end groups", "here": "(OCH₃)"}, {"series": "A molecule breaks one of a surface atom's bonds (the etchant: HF; the proton's relay: none; the atom's end groups: (OCH₃); the atom's bonds to the solid: 3; the kind of bond: one to the solid)", "what_changes": "the surface and its site", "here": "Si(111), with one H on each top Si atom; site 1; (*Si)₃Si(OCH₃); bond to *Si (a back bond)"}], "method": {"slab": "The slab was cut from the bulk crystal, with 3 bilayers and an H-capped back. The lowest bilayer and its H are held. For this record DFT relaxed all but the 27 held atoms of the slab's 76 (Si₅₄CH₂₀O), in a periodic cell of 11.53 by 11.53 Å at 120° (1.15 nm²) that is 27.5 Å high. The cell's sides and the held atoms' places were set beforehand, with our DFT code, another plane-wave PAW code.", "dft": "Plane-wave PAW DFT in VASP 6.6.1, with a cutoff of 500 eV, a 2×2 mesh of k-points shifted from Γ by 0.5 and 0.5 of a step, Gaussian smearing of 0.01 eV and a dipole correction. Each gas is one molecule in a box, at the same cutoff. The PAW datasets are VASP's C_GW_new, F_GW_new, H_GW, O_GW_new and Si, whose projectors are applied in real space on slabs. Structures were converged on r²SCAN+rVV10's own forces, to 0.03 eV/Å unless a doubt says otherwise, by our optimiser, in which a learned potential only chooses the next point. A few later relaxations took BFGS steps instead. Each energy is then a single point from a fresh start, with its total moment held at a whole number. Where a closed shell on a slab had orbitals that polarise easily, or a narrow gap, a start with opposed moments was tried too, and a triplet if that won, if the gap was narrow or, in r²SCAN+rVV10, if one atom had filled and empty levels close together. A molecule with a small gap was tried at other total moments. Other methods began from r²SCAN+rVV10's moments, and on a slab kept an open shell's total. The lowest state is given, and that search can miss a lower one. The values in HSE06-D3(BJ), rev-vdW-DF2 and RPBE are such single points on r²SCAN+rVV10's structures, and not those methods' own minima or saddles. RPBE has no dispersion term, so can put a state that dispersion binds, as it does a large adsorbed molecule, far too high. Short launches in RPBE start each run, seed its spins, and print the charges of r²SCAN+rVV10's orbitals, which they then hold still. Their energies and forces, of which VASP can warn, aren't used. HSE06's exact exchange is on VASP's coarser grid (PRECFOCK = Fast), which by an estimate puts about 1% of such cases off by 0.02 to 0.05 eV, or over 10% of a small value.", "search": "Paths were searched with the potential PET-MAD (PET-MAD-S 1.6, learned from r²SCAN without spin), with D3(BJ) added. From 3 choices of reacting atoms it relaxed 112 poses with the bonds half made, tried to climb from 17 of them to saddles, and drove the bonds from 10 other starts, and found 22 paths, repeats included. 4 of the lowest paths were then tried in DFT. The record gives one that runs downhill from the gas if there is one, and otherwise the lowest, preferring those without side reactions. Each saddle has a negative curvature in DFT, and was followed down on both sides. A lower path, or another reaction altogether, may exist. Any barrier between the gas and the path's start wasn't searched for in DFT. Beside those counts, a second search from 40 new starts, with another learned potential, offered DFT one further path. The lowest product was also sought by a second search, from new starts.", "clusters": "A value “on a cluster” is the slab's in HSE06-D3(BJ), plus the named method's less HSE06-D3(BJ)'s on H17FOSi7, which is cut from each structure around the reacting atoms, with H on its 14 cut bonds. A gas is its own cluster. Those runs are PySCF's, all-electron and scalar-relativistic (X2C), with density fitting and no counterpoise correction. The functionals are in x2c-TZVPPall with added diffuse functions, and the VV10 and rVV10 terms are evaluated on densities that were converged without them. CCSD(T) is on restricted Hartree–Fock orbitals in x2c-TZVPPall, with a frozen core, and without the empty natural orbitals that MP2 and HSE06 hardly fill. MP2 adds those orbitals and the step to x2c-QZVPPall with diffuse functions, without extrapolating. Whatever the cluster leaves out, such as most of a molecule's binding by dispersion, stays the hybrid's. As a test of the cut, the change from r²SCAN+rVV10 to HSE06-D3(BJ) in the barrier differs by 0.01 eV between cluster and slab, or 1% of that value. In six steps of deposition, ωB97M-V's values on a cluster lay a mean 0.07 eV (6%) from its values on the whole slab in our DFT code, mostly binding more, and 0.19 eV (25%) for one adsorption.", "zero_point_terms": "They are harmonic, from the vibrations of 12 atoms at and around the reacting bonds, with all the others held. DFT's are from central differences of 0.03 Å, which soften the turning of an X–H, so that a free H₂'s or HF's reads up to about 200i cm⁻¹. "}, "known_errors": ["Where 17 saddles from the same search were set against experiments, mostly for small molecules on silicon and metals, r²SCAN+rVV10's energy from the gas was off by 0.38 eV on average (70% of their mean size), and too low in 16. Against seven measured activation energies of eliminations from silanes, halodisilanes and germanes in the gas, r²SCAN+rVV10 with zero-point terms was off by 0.18 eV on average (8%), and missed our mark on the changes between like reactions (0.28 eV off, or about 100% of their mean size). On those molecules ωB97M-V (7%) and CCSD(T) (5%) met our marks. The highest step of one atom's removal didn't predict the measured activation energies of eight whole etches of Si and SiO₂, and missed our mark. Three of those, all by halogens or their atoms, had a stage for which no path to a stable product was found, and the other five were off by 0.8 eV on average (about 80%). These checks, and any counts of repeated searches, are from calculations in our DFT code, another code. The quickest 26 of 28 steps that were searched afresh in both codes had the same sort of outcome, though in one a search found only a part of the path. Their r²SCAN+rVV10 barriers and other energies differed by a mean 0.018 eV (under 2%), and by at most 0.05 eV but for two reaction energies (0.13 and 0.28 eV), whose searches probably found different products. The other 2 weren't compared.", "In a random 44 steps with a whole barrier, a harder search from another seed moved that by a mean 0.04 eV (3%), and lowered no highest saddle by over 0.05 eV, but in two it found only a barrier 0.3 or 0.5 eV (5 or 48%) higher. Of eight with a partial or stray path, it lowered one by 1.05 eV (75% of those barriers' mean). Of 11 with no barrier, it gave a saddle in one. ", "Energies are electronic ones, extrapolated to no smearing, with no zero-point, thermal or entropy terms and no spin–orbit coupling. They hold for this slab and coverage, and the slab's size wasn't varied for this case."], "reacting_bonds": {"mechanism_searched": "The reacting Si atom gains F, and the Si atom from which it parts gains H.", "site_and_mechanism": "directly", "bonds_to_form": ["Si46–F77", "Si45–H78"], "bonds_to_break": ["F77–H78", "Si46–Si45"]}, "outcome": "One saddle was found on the path.", "values": [{"quantity": "barrier", "definition": "The energy of the saddle less that of the path's start.", "eV": {"r²SCAN+rVV10": 1.9, "CCSD(T) on a cluster": 2.29, "HSE06-D3(BJ)": 2.15, "rev-vdW-DF2": 1.85, "RPBE": 2.01, "ωB97M-V on a cluster": 2.14}, "agreement": "The slab's 3 methods with dispersion span 0.30 eV, or 16% of r²SCAN+rVV10's value.", "zero_point_term_to_add_eV": {"r²SCAN+rVV10": -0.16}}, {"quantity": "saddle's energy from the gas", "definition": "The energy of the saddle less that of the reactants apart. It's negative where the saddle lies below the gas's level.", "eV": {"r²SCAN+rVV10": 1.44, "CCSD(T) on a cluster": 1.92, "HSE06-D3(BJ)": 1.72, "rev-vdW-DF2": 1.41, "RPBE": 1.83, "ωB97M-V on a cluster": 1.75}, "agreement": "The slab's 3 methods with dispersion agree on the sign, and span 0.31 eV, or 22% of r²SCAN+rVV10's value. RPBE, without dispersion, has the same sign as r²SCAN+rVV10.", "zero_point_term_to_add_eV": {"r²SCAN+rVV10": -0.08}}, {"quantity": "reverse barrier", "definition": "The energy of the saddle less that of the path's end.", "eV": {"r²SCAN+rVV10": 2.02, "CCSD(T) on a cluster": 2.37, "HSE06-D3(BJ)": 2.07, "rev-vdW-DF2": 1.86, "RPBE": 1.86, "ωB97M-V on a cluster": 2.32}, "agreement": "The slab's 3 methods with dispersion span 0.21 eV, or 10% of r²SCAN+rVV10's value.", "zero_point_term_to_add_eV": {"r²SCAN+rVV10": -0.11}}, {"quantity": "adsorption energy", "definition": "The energy of the path's start less that of the reactants apart. It's negative where the gas binds, before it reacts. Only places near the reacting sites were searched.", "eV": {"r²SCAN+rVV10": -0.46, "CCSD(T) on a cluster": -0.37, "HSE06-D3(BJ)": -0.42, "rev-vdW-DF2": -0.44, "RPBE": -0.18, "ωB97M-V on a cluster": -0.4}, "agreement": "The slab's 3 methods with dispersion agree on the sign, and span 0.04 eV, or 9% of r²SCAN+rVV10's value. RPBE, without dispersion, has the same sign as r²SCAN+rVV10.", "zero_point_term_to_add_eV": {"r²SCAN+rVV10": 0.08}}, {"quantity": "reaction energy", "definition": "The energy of the path's end less that of the reactants apart. It's negative where the step releases energy. The product is the minimum in which this path ends, and may not be the lowest.", "eV": {"r²SCAN+rVV10": -0.58, "CCSD(T) on a cluster": -0.45, "HSE06-D3(BJ)": -0.35, "rev-vdW-DF2": -0.45, "RPBE": -0.03, "ωB97M-V on a cluster": -0.57}, "agreement": "The slab's 3 methods with dispersion agree on the sign, and span 0.23 eV, or 40% of r²SCAN+rVV10's value.", "zero_point_term_to_add_eV": {"r²SCAN+rVV10": 0.03}}, {"quantity": "reaction energy to the lowest product found", "definition": "The same equation's energy, to the lowest product found, which was built from another form of it by exchanging the places of unlike groups on one or two atoms, and relaxed by DFT. No path to that product was calculated. This case's series take this value. Its route or site: directly. In it Si45 is bonded to H78, Si30, Si54 and Si48; Si46 is bonded to F77, O72, Si43 and Si37; F77 is bonded to Si46; H78 is bonded to Si45.", "eV": {"r²SCAN+rVV10": -0.64, "HSE06-D3(BJ)": -0.42, "rev-vdW-DF2": -0.53, "RPBE": -0.11}, "agreement": "The slab's 3 methods with dispersion agree on the sign, and span 0.22 eV, or 34% of r²SCAN+rVV10's value. RPBE, without dispersion, has the same sign as r²SCAN+rVV10."}], "rate_constants": {"about": "log₁₀ of rates in s⁻¹ over one saddle at one site, by harmonic transition-state theory. Each takes its method's energies, and r²SCAN+rVV10's quantum vibrations of the atoms that the zero-point terms cover, with those under 50 cm⁻¹ raised to that. The spread is that of the methods with dispersion. It isn't the whole error, since tunnelling, other paths, anharmonic motion and the other atoms' entropy are left out. None is given where a barrier is too low for the theory, or from a molecule that the method binds by under 3kT. They haven't been checked against measurements, and aren't rates of growth or etching.", "tables": [{"of": "From the gas over the saddle. It's for a free site and an ideal gas at 1 Torr, and holds while adsorbed molecules mostly desorb again. None is given where they would mostly fill the site.", "rates": [{"celsius": 25, "log10_per_second": {"r²SCAN+rVV10": -20.0, "CCSD(T) on a cluster": -28.1, "HSE06-D3(BJ)": -24.7, "rev-vdW-DF2": -19.4, "RPBE": -26.5, "ωB97M-V on a cluster": -25.1}, "spread_in_decades": 8.7}, {"celsius": 250, "log10_per_second": {"r²SCAN+rVV10": -10.2, "CCSD(T) on a cluster": -14.8, "HSE06-D3(BJ)": -12.9, "rev-vdW-DF2": -9.9, "RPBE": -13.9, "ωB97M-V on a cluster": -13.1}, "spread_in_decades": 4.9}, {"celsius": 600, "log10_per_second": {"r²SCAN+rVV10": -4.8, "CCSD(T) on a cluster": -7.6, "HSE06-D3(BJ)": -6.4, "rev-vdW-DF2": -4.6, "RPBE": -7.1, "ωB97M-V on a cluster": -6.6}, "spread_in_decades": 3.0}]}, {"of": "From the path's start over the saddle. The molecule can desorb instead, so this doesn't rank gases by how readily they react.", "rates": [{"celsius": 25, "log10_per_second": {"r²SCAN+rVV10": -17.3, "CCSD(T) on a cluster": -23.8, "HSE06-D3(BJ)": -21.4, "rev-vdW-DF2": -16.4, "RPBE": -19.1, "ωB97M-V on a cluster": -21.4}, "spread_in_decades": 7.4}, {"celsius": 250, "log10_per_second": {"r²SCAN+rVV10": -4.5, "CCSD(T) on a cluster": -8.3, "HSE06-D3(BJ)": -6.9, "rev-vdW-DF2": -4.0, "RPBE": null, "ωB97M-V on a cluster": -6.8}, "spread_in_decades": 4.3}, {"celsius": 600, "log10_per_second": {"r²SCAN+rVV10": 2.3, "CCSD(T) on a cluster": 0.1, "HSE06-D3(BJ)": 0.9, "rev-vdW-DF2": 2.6, "RPBE": null, "ωB97M-V on a cluster": 0.9}, "spread_in_decades": 2.5}]}, {"of": "Backwards from the path's end over the saddle.", "rates": [{"celsius": 25, "log10_per_second": {"r²SCAN+rVV10": -19.5, "CCSD(T) on a cluster": -25.5, "HSE06-D3(BJ)": -20.3, "rev-vdW-DF2": -16.9, "RPBE": -16.7, "ωB97M-V on a cluster": -24.5}, "spread_in_decades": 8.6}, {"celsius": 250, "log10_per_second": {"r²SCAN+rVV10": -5.4, "CCSD(T) on a cluster": -8.8, "HSE06-D3(BJ)": -5.9, "rev-vdW-DF2": -3.9, "RPBE": -3.8, "ωB97M-V on a cluster": -8.3}, "spread_in_decades": 4.9}, {"celsius": 600, "log10_per_second": {"r²SCAN+rVV10": 2.1, "CCSD(T) on a cluster": 0.1, "HSE06-D3(BJ)": 1.8, "rev-vdW-DF2": 3.0, "RPBE": 3.1, "ωB97M-V on a cluster": 0.4}, "spread_in_decades": 2.9}]}]}, "states": {"about": "All of these are r²SCAN+rVV10's, unless a key names another method. An atom's number is its place in the cell, and a bonded neighbour is any atom within about 1.3 times the sum of the covalent radii, which at a saddle can be a mere contact. Energies count from the surface before the step, with any arriving gas far away. An imaginary wavenumber is from DFT's curvature along a direction that the optimiser's model gave, so its size is roughly a lower limit. Stiff vibrations are the harmonic ones above 1300 cm⁻¹, of the atoms around the reacting bonds alone. A slab's gap and edges are those of the whole thin slab at its k-points, surface states and underside included, so they aren't the material's own. Those points omit Γ, so they can overstate even the slab's gap, and serve only to compare states. Where a molecule has no bound empty level, its LUMO is a state of its box. The dipole is the whole cell's, and is positive where its positive end is on top. Bader's charges are left out where their basins were doubtful, and on a slab with covalent bonds between like atoms, where their signs can mislead. Hirshfeld's are on another scale, and are usually several times smaller. ", "in_order": [{"state": "the surface before the step", "is": "a minimum", "lengths_Å": {"Si46–Si45": 2.34}, "stiff_vibrations_per_cm": [2148, 2151], "bonded_neighbours_Å": {"Si45": "Si46 2.34, Si30 2.34, Si54 2.34, Si48 2.34", "Si46": "O72 1.66, Si45 2.34, Si37 2.36, Si43 2.36"}, "hirshfeld_charges_e": {"Si45": 0.0, "Si46": 0.16}, "gap_eV": {"r²SCAN+rVV10": 1.42, "HSE06-D3(BJ)": 1.84}, "band_edges_from_the_vacuum_eV": {"r²SCAN+rVV10": {"highest_filled": -4.88, "lowest_empty": -3.46}, "HSE06-D3(BJ)": {"highest_filled": -5.12, "lowest_empty": -3.28}}, "dipole_e_Å": 0.11}, {"state": "the arriving gas", "is": "a molecule of HF", "lengths_Å": {"F77–H78": 0.92}, "stiff_vibrations_per_cm": [4055], "bonded_neighbours_Å": {"F77": "H78 0.92", "H78": "F77 0.92"}, "hirshfeld_charges_e": {"F77": -0.22, "H78": 0.22}, "homo_lumo_gap_eV": {"r²SCAN+rVV10": 9.72, "HSE06-D3(BJ)": 10.73}}, {"state": "the path's start", "is": "a minimum", "energy_eV": -0.46, "lengths_Å": {"Si46–F77": 3.74, "Si45–H78": 3.68, "F77–H78": 0.95, "Si46–Si45": 2.34}, "stiff_vibrations_per_cm": [2149, 2183, 3332], "bonded_neighbours_Å": {"Si45": "Si46 2.34, Si54 2.34, Si30 2.35, Si48 2.35", "Si46": "O72 1.69, Si45 2.34, Si43 2.35, Si37 2.35", "F77": "H78 0.95", "H78": "F77 0.95"}, "hirshfeld_charges_e": {"Si45": 0.0, "Si46": 0.16, "F77": -0.24, "H78": 0.12}, "gap_eV": {"r²SCAN+rVV10": 1.42, "HSE06-D3(BJ)": 1.84}, "dipole_e_Å": -0.14}, {"state": "the saddle", "is": "a saddle", "energy_eV": 1.44, "lengths_Å": {"Si46–F77": 1.98, "Si45–H78": 1.71, "F77–H78": 1.24, "Si46–Si45": 2.72}, "angles_deg": {"H78–F77–Si46": 66, "Si45–Si46–F77": 76, "F77–H78–Si45": 173, "Si46–Si45–H78": 42}, "imaginary_wavenumber_per_cm": 877, "stiff_vibrations_per_cm": [2147, 2160], "bonded_neighbours_Å": {"Si45": "H78 1.71, Si54 2.33, Si30 2.36, Si48 2.38, Si46 2.72", "Si46": "O72 1.65, H78 1.85, F77 1.98, Si37 2.34, Si43 2.38, Si45 2.72", "F77": "H78 1.24, Si46 1.98", "H78": "F77 1.24, Si45 1.71, Si46 1.85"}, "hirshfeld_charges_e": {"Si45": 0.02, "Si46": 0.23, "F77": -0.15, "H78": 0.02}, "gap_eV": {"r²SCAN+rVV10": 1.44, "HSE06-D3(BJ)": 1.86}, "dipole_e_Å": 0.06}, {"state": "the path's end", "is": "a minimum", "energy_eV": -0.58, "lengths_Å": {"Si46–F77": 1.62, "Si45–H78": 1.5, "F77–H78": 2.32, "Si46–Si45": 3.32}, "stiff_vibrations_per_cm": [2097, 2157, 2160], "bonded_neighbours_Å": {"Si45": "H78 1.50, Si30 2.30, Si54 2.33, Si48 2.33", "Si46": "F77 1.62, O72 1.65, Si43 2.36, Si37 2.37", "F77": "Si46 1.62", "H78": "Si45 1.50"}, "hirshfeld_charges_e": {"Si45": 0.06, "Si46": 0.3, "F77": -0.17, "H78": -0.09}, "gap_eV": {"r²SCAN+rVV10": 1.49, "HSE06-D3(BJ)": 1.91}, "dipole_e_Å": 0.1}]}, "structures": {"about": "Positions in Å of the reacting groups and the atoms that hold them, with the vacuum along +z. The minima and saddles are r²SCAN+rVV10's. The slab is periodic in its plane, so two bonded atoms may be printed a cell apart.", "the path's start": "Si30 3.85 2.22 11.40; Si37 5.77 5.55 13.78; Si43 1.92 5.55 13.77; Si45 3.85 2.20 13.75; Si46 3.84 4.41 14.51; Si48 5.77 1.09 14.53; Si54 1.92 1.11 14.52; O72 3.84 4.27 16.19; F77 5.77 3.20 17.47; H78 5.04 3.54 16.96", "the saddle": "Si30 3.86 2.26 11.43; Si37 5.80 5.58 13.78; Si43 1.94 5.49 13.75; Si45 3.82 2.18 13.79; Si46 3.90 4.70 14.83; Si48 5.76 1.01 14.49; Si54 1.90 1.10 14.54; O72 3.36 5.45 16.20; F77 5.04 3.62 16.05; H78 4.61 3.00 15.07", "the path's end": "Si30 3.84 2.14 11.29; Si37 5.78 5.62 13.87; Si43 1.91 5.64 13.87; Si45 3.84 2.14 13.59; Si46 3.84 5.09 15.11; Si48 5.76 1.18 14.49; Si54 1.93 1.17 14.50; O72 3.76 6.23 16.31; F77 3.90 3.74 16.01; H78 3.83 3.63 13.69"}, "run_times": ["relaxations with the learned potential PET-MAD and D3(BJ) (76 atoms): 61 s on 8 vCPUs (AMD EPYC).", "search for the step's paths with the learned potential PET-MAD and D3(BJ) (78 atoms): 3,510 s on 16 vCPUs (AMD EPYC).", "starts for a second search with the learned potential PET-MAD and D3(BJ) (78 atoms): 311 s on 8 vCPUs (AMD EPYC).", "searches for saddles and their ends with a learned potential, and not DFT (78 atoms): 60 s on one shared H100.", "single points on a second search's paths with the learned potential PET-MAD and D3(BJ) (78 atoms): 38 s on 4 vCPUs (Intel Xeon).", "search for the lowest product with the learned potential PET-MAD and D3(BJ) (78 atoms): 213 s on 16 vCPUs (AMD EPYC).", "first guesses at the step's saddles with the learned potential PET-MAD and D3(BJ) (78 atoms): 278 s on 16 vCPUs (AMD EPYC).", "relaxations with a learned potential, and not DFT (78 atoms): 33 s on one shared H100.", "checks of the proposed structures with the learned potential PET-MAD and D3(BJ) (78 atoms): 18 s on 8 vCPUs (Intel Xeon).", "single points of a molecule or a capped cluster in HSE06-D3(BJ), ωB97M-V, r²SCAN+rVV10, in a triple-zeta basis, in PySCF, 5 runs (2 to 26 atoms): 10 to 320 s each on 8 vCPUs (AMD EPYC, Intel Xeon).", "CCSD(T) of a molecule or a capped cluster in a triple-zeta basis, with MP2 in a quadruple-zeta one, in PySCF, 4 runs (24 to 26 atoms): 724 to 1,681 s each on 16 vCPUs (AMD EPYC, Intel Xeon).", "CCSD(T) of a molecule or a capped cluster in a triple-zeta basis, with MP2 in a quadruple-zeta one, in PySCF (2 atoms): 10 s on 8 vCPUs (AMD EPYC)."]}